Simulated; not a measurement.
{"formula": "Sr2Ag7In", "space_group": "P-4m2", "property": "optical response and colour of a metal", "method": {"name": "r²SCAN", "program": "dft", "known_error": "In our tests on 21 metals, its reflectance near 633 nm missed the measured one by 4 percentage points in the median, but by 19 to 28 in copper, TiN and AuAl₂, and in an earlier test by 38 in VN."}, "notes": ["The spectrum is that of independent particles, without local fields or spin–orbit coupling. The free electrons' damping isn't calculated, but taken as 0.1 eV. The transitions between bands are smeared by 0.1 eV, and their lifetimes, which would smooth peaks and dips, are left out.", "A reflectance is a flat surface's at normal incidence, and the colour is that of its mirror reflection in daylight. They and ε are means over polarisations. The film is free-standing and has that mean ε, and the sunlight is AM1.5G. The sphere is far smaller than the wavelength, and a value for a range is a mean over photon energy.", "r²SCAN puts the filled d bands of Ag too high, so any transitions from them begin too low, in a true metal by some tenths of an eV.", "The lowest plasmon is taken as the first energy at which ε₁ rises through zero with an ε₂ under 2, or under 5 if that zero is sharp. The strongest peak of energy loss can lie far higher."], "structure": {"cell": {"a": 4.365, "c": 12.431}, "sites": [["Sr", "2g", 0, 0.5, 0.2434], ["Ag", "1a", 0, 0, 0], ["Ag", "1b", 0.5, 0.5, 0], ["Ag", "1c", 0.5, 0.5, 0.5], ["Ag", "2g", 0, 0.5, 0.6442], ["Ag", "2g", 0, 0.5, 0.862], ["In", "1d", 0, 0, 0.5]], "relaxed_in": "r²SCAN", "starting_structure": "a calculated one from the Alexandria database"}, "values": {"unscreened_plasma_energy_of_free_electrons_eV": 4.76, "polarisation_of_plasmon_and_onset": "none, as they are those of the mean ε", "lowest_plasmon_eV": 7.7, "interband_onset_eV": null, "reflectance_percent": {"450 nm": 73, "550 nm": 74, "633 nm": 79, "650 nm": 80}, "permittivity_at_633_nm": {"ε1": -14, "ε2": 8.1}, "interband_ε2": {"0.5 eV": 118, "0.75 eV": 52, "1 eV": 38, "1.25 eV": 24, "1.5 eV": 16, "2 eV": 7.5, "3 eV": 2.9, "5 eV": 3.4}, "plasmonic_quality_−ε1/ε2_at_633_nm": 1.8, "colour_CIELAB": {"L*": 89, "a*": 1, "b*": 2, "C*": 2}, "sunlight_absorbed_by_an_opaque_piece_percent": 23, "daylight_through_a_10_nm_film_percent": 41, "width_of_hyperbolic_range_eV": 0.0, "absorption_of_a_small_sphere_in_water_um2_per_um3": {"400 to 700 nm": 36, "700 to 1350 nm": 3.3}, "mean_interband_ε2_from_800_to_2500_nm": 43}, "ground_state": {"method": "r²SCAN", "program": "dft", "energy_above_hull_meV_per_atom": 66, "magnetic_order": "none"}, "notes_on_the_results": {"notes": ["The free electrons' plasma energy is 4.76 eV (4.7 across c and 4.8 along c). The mean ε₁ first rises through zero at 4.04 eV, but with an ε₂ of 3.3 that is too damped to count as a plasmon. With such a loss a zero counts only if its width is under a fifth of its energy, and this one's width is 2.11 eV. The lowest zero that is sharp, or has little loss, is the plasmon at 7.70 eV. By axis, the lowest plasmons are: 7.73 eV across c and 3.57 eV along c.", "Up to 8 eV, the mean ε₂ of the transitions between bands has a local peak of 4.2 at 4.5 eV. It is already over 1 at 0.3 eV, the lowest energy that is looked at, so no onset is given. A clear window, in which it stays under 1 just above the plasmon, is looked for only where the plasmon lies under 5 eV.", "Between 0.5 and 5 eV, a small sphere of it in water absorbs with its most prominent peak at 3.29 eV, where its cross-section for each volume is 131 μm² per μm³ and ε is −2.4 + 1.8i for the polarisation that absorbs most. The sphere's plasmon needs ε₁ near −3.5 and a small ε₂.", "From 3.57 eV to 4.53 eV, ε₁ is negative for one polarisation and positive for another, and that is the widest of several such stretches. But to count as hyperbolic it has to be larger in size than ε₂ in both, and no such range is 0.05 eV wide. Within that stretch it comes nearest at 3.68 eV, where ε is −1.5 + 2.6i across c and 0.98 + 2.5i along c."]}, "run_times": {"this_property": ["r²SCAN single point with independent-particle optics (10 atoms, 256 k-points, 128-point k-mesh for the optics, 164 bands, k·p interpolation between the k-points): 2.8 min on 4 vCPUs (Intel Xeon)."]}}